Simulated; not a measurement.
{"material": "amorphous HfO₂ on Si", "family": "amorphous insulators on silicon, germanium and other cubic channels", "design": {"channel": "Si", "host": "Hf", "guest": null, "share": 0.5, "nitrogen": 0}, "what": "one periodic stack of amorphous HfO₂ and Si(001), with two interfaces", "formula": "Hf37O90Si88", "method": "A stack is periodic, with two abrupt interfaces on Si(001), and has no native oxide, interlayer, hydrogen or fixed charge. The insulator has just enough extra anions to take the electrons of the faces' cut bonds. The insulator was melted and quenched between the faces by the learned potential PET-MAD, with every mass set to 25 u, under restraints that keep the channel whole, its back bonds free of anions, the anions apart and the film unpolarised. Then r²SCAN relaxed it for up to about eight steps at one k-point, with the channel's inner planes held, and lined up the two sides by the potentials at their atoms. The insulator's edges are medians over 6 cells of the glass alone, which PET-MAD quenched and r²SCAN relaxed. They are from PBE0 with 1/ε∞ of exact exchange, in one snapshot of PET-MAD's zero-point and 300 K vibrations. The channel's edges are HSE06's at r²SCAN's lattice, with the valence edge raised as spin–orbit coupling raises r²SCAN's. The code is our DFT code, but for the channel's lattice and spin–orbit shift and the glass's ε∞, which are VASP's.", "check_against_measurements": {"summary": "This method failed its check, against internal photoemission from one group on 12 channels and photoemission from seven groups on silicon. Between channels, a change in the insulator's conduction edge over the channel's valence edge was 0.68 eV off (root mean square), where 0.5 was allowed and predicting no change gives 0.70. A change of insulator was 0.69 eV off for electrons, against 0.64, and 0.87 for holes, against 0.92. Without silica, both were about twice as far off as predicting no change. Against internal photoemission, the conduction edges of insulators other than silica lay 0.5 eV too low on silicon, on average, and 0.5 eV too high on germanium. Barriers for holes were 0.7 eV too high on average, and Al₂O₃'s and HfO₂'s on silicon 0.9 to 2.3 eV too high. Nine of the alloy channels weren't compared, SiGe among them. The channel's gap, which the barrier for electrons subtracts, is unchecked, as are the density, the permittivity and the bonds.", "properties": {}}, "caveats": ["The potential feels no long-range field, and it sets where the ions near the interface end up, and so the interface's dipole. Melting eight pairs again in r²SCAN moved their mean barriers by up to 0.7 eV, and the standard errors leave that out.", "A stack has a gap if r²SCAN gives it over 0.3 eV at its one k-point. The others are averaged in, and the mean is unsound if they are the majority.", "By our own rule, a cell is partly crystallised if its cations' strongest Bragg peak is over half a perfect crystal's. Glassy ones have 0.15 to 0.4 of it, and some lie between.", "The hybrid's gaps of these glasses can miss those of real films by about 2 eV either way. Silica's is 9.9 eV against a measured 8.9 (Afanas'ev and Stesmans, 2000)."], "against_photoemission": "In this design's mean, the insulator's conduction edge over the channel's valence edge is 0.30 eV below the median of 3 series of measurements (whose values span 0.1 eV), and the barrier for holes is 0.92 eV above the median of 6 series of measurements (whose values span 0.6 eV).", "this_stack": {"electron_barrier_ev": 1.593, "hole_barrier_ev": 3.521, "r2scan_gap_at_one_k_point_ev": 1.198}, "mean_of_all_stacks": {"electron_barrier_ev": 1.608, "hole_barrier_ev": 3.508, "percent_with_a_gap": 100.0}, "partly_crystallised": false, "strongest_bragg_peak_of_the_cations": 0.38, "mean_atom_of_the_channel_faces": {"bonds_to_insulator_anions": 2.0, "bonds_to_insulator_cations": 0.0, "bonds_along_the_face": 0.0, "share_with_under_four_bonds": 0.0}, "largest_force_left_ev_angstrom": 0.104, "quench_ps": 13.8, "structure_from_learned_potential": {"lattice_angstrom": [[10.88, 0.0, 0.0], [0.0, 10.88, 0.0], [0.0, 0.0, 32.081]], "sites_fractional": [["Si", 0.0105, 0.0269, 0.4163], ["Si", 0.239, 0.2329, 0.4237], ["Si", 0.0192, 0.5328, 0.4247], ["Si", 0.2218, 0.7444, 0.4244], ["Si", 0.5285, 0.0317, 0.4254], ["Si", 0.7374, 0.238, 0.4253], ["Si", 0.5269, 0.5303, 0.4262], ["Si", 0.7313, 0.7414, 0.4282], ["Si", 0.1292, 0.3836, 0.3846], ["Si", 0.3827, 0.1296, 0.3818], ["Si", 0.12, 0.877, 0.379], ["Si", 0.3756, 0.6337, 0.3856], ["Si", 0.6286, 0.3829, 0.3834], ["Si", 0.8675, 0.1338, 0.3781], ["Si", 0.6264, 0.8805, 0.3837], ["Si", 0.8723, 0.6333, 0.3833], ["Si", 0.0037, 0.2578, 0.3398], ["Si", 0.2543, 0.0025, 0.3395], ["Si", 0.9964, 0.7506, 0.3383], ["Si", 0.2551, 0.5047, 0.3411], ["Si", 0.5039, 0.2572, 0.3398], ["Si", 0.7496, 0.9986, 0.3386], ["Si", 0.4998, 0.7546, 0.3409], ["Si", 0.7538, 0.5022, 0.34], ["Si", 0.125, 0.125, 0.2967], ["Si", 0.375, 0.375, 0.2967], ["Si", 0.125, 0.625, 0.2967], ["Si", 0.375, 0.875, 0.2967], ["Si", 0.625, 0.125, 0.2967], ["Si", 0.875, 0.375, 0.2967], ["Si", 0.625, 0.625, 0.2967], ["Si", 0.875, 0.875, 0.2967], ["Si", 0.0, 0.0, 0.2543], ["Si", 0.25, 0.25, 0.2543], ["Si", 0.0, 0.5, 0.2543], ["Si", 0.25, 0.75, 0.2543], ["Si", 0.5, 0.0, 0.2543], ["Si", 0.75, 0.25, 0.2543], ["Si", 0.5, 0.5, 0.2543], ["Si", 0.75, 0.75, 0.2543], ["Si", 0.125, 0.375, 0.212], ["Si", 0.375, 0.125, 0.212], ["Si", 0.125, 0.875, 0.212], ["Si", 0.375, 0.625, 0.212], ["Si", 0.625, 0.375, 0.212], ["Si", 0.875, 0.125, 0.212], ["Si", 0.625, 0.875, 0.212], ["Si", 0.875, 0.625, 0.212], ["Si", 0.0, 0.25, 0.1696], ["Si", 0.25, 0.0, 0.1696], ["Si", 0.0, 0.75, 0.1696], ["Si", 0.25, 0.5, 0.1696], ["Si", 0.5, 0.25, 0.1696], ["Si", 0.75, 0.0, 0.1696], ["Si", 0.5, 0.75, 0.1696], ["Si", 0.75, 0.5, 0.1696], ["Si", 0.125, 0.125, 0.1272], ["Si", 0.375, 0.375, 0.1272], ["Si", 0.125, 0.625, 0.1272], ["Si", 0.375, 0.875, 0.1272], ["Si", 0.625, 0.125, 0.1272], ["Si", 0.875, 0.375, 0.1272], ["Si", 0.625, 0.625, 0.1272], ["Si", 0.875, 0.875, 0.1272], ["Si", 0.9993, 0.0005, 0.0825], ["Si", 0.2467, 0.2516, 0.0824], ["Si", 0.0055, 0.4941, 0.0844], ["Si", 0.2554, 0.7447, 0.0855], ["Si", 0.4992, 0.9992, 0.0868], ["Si", 0.7587, 0.2395, 0.0856], ["Si", 0.4998, 0.4996, 0.0846], ["Si", 0.7508, 0.7501, 0.0842], ["Si", 0.1225, 0.372, 0.0356], ["Si", 0.3728, 0.1176, 0.0442], ["Si", 0.1291, 0.8683, 0.0449], ["Si", 0.3784, 0.6236, 0.0399], ["Si", 0.6263, 0.3631, 0.0485], ["Si", 0.8751, 0.1203, 0.0359], ["Si", 0.6202, 0.8764, 0.0438], ["Si", 0.8801, 0.6216, 0.0445], ["Si", 0.9663, 0.2742, 0.9908], ["Si", 0.2675, 0.9733, 0.0022], ["Si", 0.0238, 0.7278, 0.003], ["Si", 0.2316, 0.5259, 0.9969], ["Si", 0.5171, 0.2271, 0.0056], ["Si", 0.7154, 0.0159, 0.998], ["Si", 0.4812, 0.7746, 0.9991], ["Si", 0.7633, 0.4749, 0.0093], ["Hf", 0.9357, 0.8078, 0.9042], ["O", 0.0009, 0.805, 0.5335], ["O", 0.4381, 0.7291, 0.515], ["O", 0.4642, 0.9026, 0.671], ["O", 0.7363, 0.5441, 0.8163], ["O", 0.0374, 0.2923, 0.5146], ["O", 0.482, 0.088, 0.6222], ["Hf", 0.7988, 0.6791, 0.7249], ["O", 0.7694, 0.4116, 0.8923], ["Hf", 0.3791, 0.9247, 0.6131], ["Hf", 0.1144, 0.9322, 0.5737], ["O", 0.647, 0.81, 0.7205], ["O", 0.8061, 0.795, 0.7777], ["O", 0.4851, 0.3448, 0.7314], ["O", 0.9857, 0.2061, 0.8524], ["O", 0.5455, 0.2275, 0.5348], ["O", 0.6716, 0.8891, 0.6343], ["Hf", 0.0484, 0.6239, 0.5171], ["Hf", 0.646, 0.9307, 0.7699], ["O", 0.6185, 0.1285, 0.9876], ["Hf", 0.3649, 0.3448, 0.9162], ["O", 0.1862, 0.4853, 0.7795], ["Hf", 0.6603, 0.5506, 0.9144], ["Hf", 0.5963, 0.0912, 0.5675], ["Hf", 0.3628, 0.8939, 0.5084], ["O", 0.6294, 0.6356, 0.44], ["O", 0.8021, 0.0201, 0.6916], ["O", 0.7513, 0.0065, 0.5451], ["O", 0.7466, 0.2747, 0.7293], ["O", 0.2257, 0.0246, 0.8689], ["O", 0.1192, 0.1301, 0.4287], ["Hf", 0.618, 0.297, 0.8614], ["O", 0.4287, 0.5688, 0.7949], ["O", 0.3725, 0.8746, 0.986], ["O", 0.7616, 0.691, 0.6633], ["Hf", 0.4284, 0.7137, 0.8367], ["O", 0.1214, 0.7889, 0.8976], ["Hf", 0.8817, 0.1362, 0.5964], ["O", 0.3675, 0.6961, 0.894], ["O", 0.2118, 0.2551, 0.9093], ["O", 0.9334, 0.8099, 0.7079], ["O", 0.7096, 0.1244, 0.6199], ["O", 0.9514, 0.9347, 0.6129], ["O", 0.5831, 0.0698, 0.7279], ["O", 0.9305, 0.5726, 0.7542], ["O", 0.8116, 0.2869, 0.4646], ["O", 0.6347, 0.1324, 0.4383], ["Hf", 0.8264, 0.4179, 0.777], ["Hf", 0.8943, 0.1795, 0.7076], ["Hf", 0.5911, 0.227, 0.7637], ["O", 0.9664, 0.9932, 0.8976], ["O", 0.212, 0.9873, 0.6214], ["O", 0.4453, 0.2948, 0.9685], ["Hf", 0.5192, 0.5168, 0.742], ["O", 0.0467, 0.5129, 0.9035], ["Hf", 0.3671, 0.6459, 0.5617], ["O", 0.9445, 0.7184, 0.8451], ["O", 0.1202, 0.64, 0.4418], ["O", 0.0362, 0.9966, 0.8152], ["O", 0.1317, 0.6353, 0.9825], ["O", 0.4975, 0.3277, 0.8108], ["O", 0.9442, 0.2065, 0.6505], ["O", 0.9661, 0.5065, 0.4712], ["O", 0.9939, 0.0593, 0.5466], ["Hf", 0.3184, 0.4015, 0.81], ["O", 0.2479, 0.8246, 0.4651], ["O", 0.4805, 0.6129, 0.6943], ["Hf", 0.8709, 0.3855, 0.5174], ["O", 0.967, 0.2912, 0.7586], ["O", 0.7013, 0.5217, 0.7372], ["O", 0.2071, 0.6689, 0.8364], ["O", 0.2387, 0.232, 0.8027], ["Hf", 0.8441, 0.8692, 0.6558], ["O", 0.5822, 0.8009, 0.8073], ["Hf", 0.1614, 0.8593, 0.8385], ["O", 0.262, 0.2388, 0.4731], ["Hf", 0.1095, 0.1453, 0.497], ["O", 0.2046, 0.588, 0.5412], ["O", 0.956, 0.7925, 0.9646], ["O", 0.9885, 0.2399, 0.941], ["O", 0.7023, 0.4617, 0.5185], ["O", 0.5001, 0.9415, 0.8885], ["O", 0.5546, 0.7386, 0.9563], ["Hf", 0.8731, 0.9219, 0.5102], ["O", 0.3399, 0.8757, 0.8214], ["O", 0.4559, 0.4903, 0.565], ["O", 0.4455, 0.737, 0.6136], ["O", 0.7333, 0.9441, 0.9537], ["O", 0.8641, 0.384, 0.9866], ["O", 0.9614, 0.4459, 0.8257], ["Hf", 0.5393, 0.4036, 0.5206], ["O", 0.7218, 0.1554, 0.88], ["Hf", 0.9504, 0.377, 0.885], ["Hf", 0.0597, 0.5979, 0.8006], ["O", 0.7838, 0.6926, 0.9073], ["O", 0.7719, 0.8909, 0.8678], ["O", 0.7252, 0.2867, 0.8083], ["O", 0.942, 0.5312, 0.5502], ["O", 0.1918, 0.0333, 0.9635], ["O", 0.2186, 0.02, 0.5271], ["O", 0.4696, 0.9783, 0.4674], ["O", 0.2839, 0.495, 0.9495], ["Hf", 0.9584, 0.9092, 0.7627], ["O", 0.5412, 0.0706, 0.8047], ["O", 0.2663, 0.8213, 0.5669], ["O", 0.7924, 0.8092, 0.4691], ["O", 0.804, 0.0231, 0.7897], ["O", 0.0861, 0.7889, 0.7812], ["O", 0.454, 0.2063, 0.8801], ["Hf", 0.5631, 0.7454, 0.6626], ["O", 0.9725, 0.0129, 0.4667], ["O", 0.471, 0.9595, 0.5575], ["O", 0.8292, 0.2694, 0.5634], ["O", 0.4715, 0.4565, 0.4653], ["O", 0.5913, 0.6868, 0.8725], ["O", 0.2887, 0.4561, 0.8672], ["Hf", 0.633, 0.8478, 0.9133], ["Hf", 0.8463, 0.0607, 0.8527], ["Hf", 0.0696, 0.1797, 0.7942], ["O", 0.0236, 0.0715, 0.7391], ["Hf", 0.7524, 0.7115, 0.8343], ["O", 0.6751, 0.5304, 0.9735], ["Hf", 0.4114, 0.0455, 0.8507], ["Hf", 0.6043, 0.0368, 0.6657], ["O", 0.53, 0.4323, 0.8952], ["Hf", 0.1176, 0.1053, 0.914], ["Hf", 0.2083, 0.6137, 0.9002]]}, "structure_after_r2scan": {"lattice_angstrom": [[10.88, 0.0, 0.0], [0.0, 10.88, 0.0], [0.0, 0.0, 32.081]], "sites_fractional": [["Si", 0.0101, 0.0272, 0.4156], ["Si", 0.2383, 0.2324, 0.4227], ["Si", 0.0179, 0.5317, 0.4232], ["Si", 0.22, 0.7438, 0.4235], ["Si", 0.5272, 0.0312, 0.4241], ["Si", 0.7351, 0.2379, 0.4245], ["Si", 0.5268, 0.5307, 0.4254], ["Si", 0.7317, 0.7408, 0.4271], ["Si", 0.1289, 0.383, 0.3844], ["Si", 0.3815, 0.1293, 0.3813], ["Si", 0.1189, 0.8766, 0.3786], ["Si", 0.3747, 0.6337, 0.3857], ["Si", 0.6273, 0.3832, 0.3833], ["Si", 0.8663, 0.1343, 0.3781], ["Si", 0.6263, 0.8803, 0.3835], ["Si", 0.8718, 0.6327, 0.3827], ["Si", 0.0036, 0.2568, 0.3394], ["Si", 0.2535, 0.0023, 0.3392], ["Si", 0.9961, 0.7501, 0.3378], ["Si", 0.2549, 0.5048, 0.3406], ["Si", 0.5038, 0.2569, 0.3393], ["Si", 0.7494, 0.9983, 0.3382], ["Si", 0.4999, 0.754, 0.3406], ["Si", 0.7528, 0.5014, 0.3395], ["Si", 0.125, 0.125, 0.2967], ["Si", 0.375, 0.375, 0.2967], ["Si", 0.125, 0.625, 0.2967], ["Si", 0.375, 0.875, 0.2967], ["Si", 0.625, 0.125, 0.2967], ["Si", 0.875, 0.375, 0.2967], ["Si", 0.625, 0.625, 0.2967], ["Si", 0.875, 0.875, 0.2967], ["Si", 0.0, 0.0, 0.2543], ["Si", 0.25, 0.25, 0.2543], ["Si", 0.0, 0.5, 0.2543], ["Si", 0.25, 0.75, 0.2543], ["Si", 0.5, 0.0, 0.2543], ["Si", 0.75, 0.25, 0.2543], ["Si", 0.5, 0.5, 0.2543], ["Si", 0.75, 0.75, 0.2543], ["Si", 0.125, 0.375, 0.212], ["Si", 0.375, 0.125, 0.212], ["Si", 0.125, 0.875, 0.212], ["Si", 0.375, 0.625, 0.212], ["Si", 0.625, 0.375, 0.212], ["Si", 0.875, 0.125, 0.212], ["Si", 0.625, 0.875, 0.212], ["Si", 0.875, 0.625, 0.212], ["Si", 0.0, 0.25, 0.1696], ["Si", 0.25, 0.0, 0.1696], ["Si", 0.0, 0.75, 0.1696], ["Si", 0.25, 0.5, 0.1696], ["Si", 0.5, 0.25, 0.1696], ["Si", 0.75, 0.0, 0.1696], ["Si", 0.5, 0.75, 0.1696], ["Si", 0.75, 0.5, 0.1696], ["Si", 0.125, 0.125, 0.1272], ["Si", 0.375, 0.375, 0.1272], ["Si", 0.125, 0.625, 0.1272], ["Si", 0.375, 0.875, 0.1272], ["Si", 0.625, 0.125, 0.1272], ["Si", 0.875, 0.375, 0.1272], ["Si", 0.625, 0.625, 0.1272], ["Si", 0.875, 0.875, 0.1272], ["Si", 0.9995, 0.9997, 0.0825], ["Si", 0.2468, 0.2509, 0.0827], ["Si", 0.0048, 0.4937, 0.0841], ["Si", 0.2552, 0.7442, 0.0854], ["Si", 0.4998, 0.9983, 0.0868], ["Si", 0.7581, 0.2395, 0.0853], ["Si", 0.5005, 0.4985, 0.0846], ["Si", 0.7518, 0.749, 0.0843], ["Si", 0.1218, 0.3698, 0.0351], ["Si", 0.3722, 0.1169, 0.0445], ["Si", 0.1279, 0.8669, 0.0444], ["Si", 0.3782, 0.6213, 0.0396], ["Si", 0.625, 0.3622, 0.0477], ["Si", 0.8745, 0.1182, 0.0352], ["Si", 0.6214, 0.8749, 0.0438], ["Si", 0.8786, 0.6196, 0.0436], ["Si", 0.966, 0.272, 0.9909], ["Si", 0.2682, 0.9724, 0.003], ["Si", 0.0247, 0.7242, 0.0029], ["Si", 0.2312, 0.5229, 0.997], ["Si", 0.5157, 0.2244, 0.0058], ["Si", 0.7134, 0.015, 0.9979], ["Si", 0.4801, 0.7744, 0.0003], ["Si", 0.7633, 0.4719, 0.0085], ["Hf", 0.9353, 0.8016, 0.9043], ["O", 0.0018, 0.8036, 0.5323], ["O", 0.4391, 0.7283, 0.514], ["O", 0.4653, 0.8971, 0.6703], ["O", 0.738, 0.5408, 0.8154], ["O", 0.0348, 0.2886, 0.513], ["O", 0.4814, 0.0835, 0.6219], ["Hf", 0.7971, 0.6733, 0.7242], ["O", 0.7702, 0.4052, 0.8911], ["Hf", 0.3791, 0.9214, 0.6123], ["Hf", 0.115, 0.9294, 0.5728], ["O", 0.6438, 0.8014, 0.7204], ["O", 0.8047, 0.7893, 0.7771], ["O", 0.483, 0.3418, 0.7323], ["O", 0.9827, 0.2002, 0.8509], ["O", 0.5459, 0.2255, 0.5353], ["O", 0.6724, 0.8852, 0.6337], ["Hf", 0.0484, 0.6237, 0.5146], ["Hf", 0.6441, 0.9249, 0.7695], ["O", 0.6163, 0.1264, 0.9867], ["Hf", 0.3634, 0.338, 0.9161], ["O", 0.185, 0.4793, 0.7788], ["Hf", 0.6613, 0.5425, 0.9135], ["Hf", 0.5951, 0.0881, 0.5674], ["Hf", 0.3628, 0.8925, 0.507], ["O", 0.6297, 0.6353, 0.4394], ["O", 0.8009, 0.0131, 0.6917], ["O", 0.753, 0.0067, 0.5454], ["O", 0.7437, 0.2665, 0.7287], ["O", 0.225, 0.0164, 0.869], ["O", 0.119, 0.1297, 0.428], ["Hf", 0.6154, 0.2882, 0.8615], ["O", 0.429, 0.5616, 0.7942], ["O", 0.3734, 0.8752, 0.9862], ["O", 0.7605, 0.6861, 0.6628], ["Hf", 0.4287, 0.7062, 0.8366], ["O", 0.1203, 0.7812, 0.8973], ["Hf", 0.8802, 0.1337, 0.5953], ["O", 0.367, 0.69, 0.8937], ["O", 0.2106, 0.249, 0.9066], ["O", 0.9329, 0.803, 0.7074], ["O", 0.7087, 0.1213, 0.6196], ["O", 0.9526, 0.9287, 0.6128], ["O", 0.5812, 0.0635, 0.7276], ["O", 0.9293, 0.5663, 0.7531], ["O", 0.8067, 0.2866, 0.4646], ["O", 0.6323, 0.1325, 0.4375], ["Hf", 0.8253, 0.4117, 0.7761], ["Hf", 0.893, 0.173, 0.707], ["Hf", 0.5876, 0.2208, 0.7634], ["O", 0.9678, 0.9869, 0.8971], ["O", 0.213, 0.9859, 0.6205], ["O", 0.4407, 0.2897, 0.9685], ["Hf", 0.5167, 0.5143, 0.7404], ["O", 0.0465, 0.5065, 0.9017], ["Hf", 0.3663, 0.644, 0.5599], ["O", 0.9448, 0.7146, 0.8442], ["O", 0.1182, 0.6392, 0.4411], ["O", 0.0354, 0.9889, 0.8148], ["O", 0.1322, 0.6324, 0.9815], ["O", 0.4923, 0.3148, 0.8118], ["O", 0.9425, 0.2001, 0.6502], ["O", 0.9635, 0.5047, 0.4697], ["O", 0.9943, 0.057, 0.5464], ["Hf", 0.317, 0.395, 0.8094], ["O", 0.2461, 0.8229, 0.4647], ["O", 0.4777, 0.6084, 0.6925], ["Hf", 0.8704, 0.3849, 0.5165], ["O", 0.965, 0.2849, 0.7578], ["O", 0.6983, 0.516, 0.7368], ["O", 0.2046, 0.6613, 0.8363], ["O", 0.2344, 0.2268, 0.8015], ["Hf", 0.8446, 0.8638, 0.6552], ["O", 0.5815, 0.7939, 0.8068], ["Hf", 0.16, 0.851, 0.8384], ["O", 0.2622, 0.237, 0.4723], ["Hf", 0.1109, 0.1435, 0.4962], ["O", 0.2048, 0.5878, 0.5381], ["O", 0.9556, 0.7886, 0.9644], ["O", 0.9899, 0.2353, 0.9408], ["O", 0.7016, 0.4605, 0.5195], ["O", 0.5005, 0.9336, 0.8881], ["O", 0.5525, 0.7371, 0.9573], ["Hf", 0.8739, 0.9208, 0.5096], ["O", 0.3389, 0.867, 0.8216], ["O", 0.4557, 0.4893, 0.5638], ["O", 0.4482, 0.7344, 0.6117], ["O", 0.7313, 0.9424, 0.9534], ["O", 0.8639, 0.3817, 0.9851], ["O", 0.9593, 0.4394, 0.8249], ["Hf", 0.5392, 0.4013, 0.5199], ["O", 0.7221, 0.1479, 0.8786], ["Hf", 0.95, 0.3694, 0.8843], ["Hf", 0.0583, 0.5909, 0.7999], ["O", 0.7841, 0.6855, 0.9065], ["O", 0.7709, 0.8849, 0.8679], ["O", 0.7197, 0.2854, 0.8075], ["O", 0.9447, 0.5303, 0.5487], ["O", 0.194, 0.0327, 0.9637], ["O", 0.219, 0.0172, 0.5268], ["O", 0.4684, 0.9769, 0.4664], ["O", 0.2821, 0.4882, 0.9494], ["Hf", 0.9584, 0.9008, 0.7623], ["O", 0.5379, 0.0619, 0.8044], ["O", 0.2658, 0.8178, 0.5666], ["O", 0.7939, 0.8088, 0.4683], ["O", 0.8025, 0.0169, 0.7895], ["O", 0.0864, 0.7816, 0.7804], ["O", 0.4538, 0.1961, 0.8812], ["Hf", 0.563, 0.7399, 0.661], ["O", 0.9731, 0.0113, 0.4662], ["O", 0.47, 0.9571, 0.5569], ["O", 0.8325, 0.2702, 0.5637], ["O", 0.473, 0.4566, 0.465], ["O", 0.5911, 0.6802, 0.8722], ["O", 0.2897, 0.4504, 0.8664], ["Hf", 0.6325, 0.8418, 0.9142], ["Hf", 0.847, 0.0526, 0.8524], ["Hf", 0.0671, 0.1723, 0.7932], ["O", 0.0206, 0.0641, 0.7386], ["Hf", 0.7516, 0.7071, 0.8341], ["O", 0.6756, 0.5272, 0.9723], ["Hf", 0.41, 0.0365, 0.8512], ["Hf", 0.6036, 0.0323, 0.6651], ["O", 0.5293, 0.4245, 0.8951], ["Hf", 0.118, 0.0993, 0.9144], ["Hf", 0.2082, 0.6074, 0.9007]]}, "definitions": "The barrier for holes is the channel's valence edge less the insulator's, and that for electrons is the insulator's conduction edge less the channel's. By our own rule, the glass's valence edge passes over one filled level for every 20 anions, which in oxides usually puts it 0.2 to 0.7 eV under the highest, and with nitrogen can put it further. Its conduction edge passes over up to as many empty levels that are spread over fewer than ten atoms.", "run_times": ["r²SCAN and HSE06 on the channel's crystal in our DFT code (8 atoms): 26 s on 16 vCPUs (Intel Xeon).", "melt, quench and vibrations of the glass with PET-MAD, 6 runs (99 atoms): 858 to 1,550 s each on 4 vCPUs (AMD EPYC, Intel Xeon).", "r²SCAN relaxation of the glass in our DFT code, 6 runs (99 atoms): 121 to 575 s each on 16 vCPUs (AMD EPYC, Intel Xeon).", "levels of the glass in our DFT code, once with HSE06 and twice with dielectric-dependent PBE0, 6 runs (99 atoms): 457 to 883 s each on 16 vCPUs (AMD EPYC, Intel Xeon).", "melt and quench of the insulator on the channel with PET-MAD, 10 runs (215 atoms): 598 to 1,640 s each on 16 vCPUs (AMD EPYC, Intel Xeon).", "r²SCAN relaxation of the stack in our DFT code, 10 runs (215 atoms): 132 to 196 s each on 16 vCPUs (AMD EPYC, Intel Xeon)."]}